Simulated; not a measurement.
{"title": "On GaF₃(01-12) with one added GaF₃ unit, one Ga atom takes 3 Cl in exchange for the surface's halide", "sort": "ligand exchange", "process": "A model of a step in thermal atomic layer etching. Materials and reagents are varied systematically, so this pair needn't be a known or workable etch.", "surface": "GaF₃(01-12) with one added GaF₃ unit. The reacting atom is the added Ga. It starts with 6 F as neighbours, of which 1 F is terminal.", "notation": "Each energy is that of its equation's right side less the left, so it's negative where energy is released. What isn't in square brackets is a gas.", "series": [{"series": "On fluorides and fluorinated surfaces, a metal atom takes 3 Cl in exchange for the surface's halide", "what_changes": "the surface", "here": "GaF₃(01-12) with one added GaF₃ unit"}, {"series": "On surfaces of GaF₃, a metal atom takes 3 Cl in exchange for the surface's halide", "what_changes": "the face or the site", "here": "GaF₃(01-12) with one added GaF₃ unit"}, {"series": "On GaF₃(01-12) with one added GaF₃ unit, one Ga atom takes 3 of an anionic ligand in exchange for the surface's halide", "what_changes": "the ligand", "here": "Cl"}, {"series": "On GaF₃(01-12) with one added GaF₃ unit, one Ga atom takes one Cl after another", "what_changes": "their number", "here": 3}, {"series": "On fluorides and fluorinated surfaces, a metal atom takes as many Cl as its valence", "what_changes": "the surface", "here": "GaF₃(01-12) with one added GaF₃ unit"}], "method": {"slab": "The slab was cut from the crystal, at r²SCAN+rVV10's lattice, as a stoichiometric and nonpolar one whose ending the learned potential PET-MAD chose. Both its sides were relaxed in r²SCAN+rVV10 before its lowest atoms were held. One formula unit was then put on top, in the lowest place that the potential found, as a model of a rough surface. For this record DFT relaxed all but the 56 held atoms of the slab's 196 (Ga₄₉F₁₄₇), in a periodic cell of 14.21 by 14.21 Å at 86° (2.01 nm²) that is 32.5 Å high.", "dft": "Plane-wave PAW DFT in our DFT code, with a cutoff of 570 eV (around which the plane waves fade out), the Γ point alone, Gaussian smearing of 0.02 eV and a dipole correction. Each gas is one molecule in a box, at the same cutoff. Structures were converged on r²SCAN+rVV10's own forces, to 0.03 eV/Å unless a doubt says otherwise, by our optimiser, in which a learned potential only chooses the next point. Each energy is then a single point with a search for lower electronic states, magnetic ones included. The values in HSE06-D3(BJ), rev-vdW-DF2, RPBE and ωB97M-V are such single points on r²SCAN+rVV10's structures, and not those methods' own minima or saddles. RPBE has no dispersion term, so can put a state that dispersion binds, as it does a large adsorbed molecule, far too high.", "search": "Each changed surface was searched with the potential PET-MAD-S 1.6, learned from r²SCAN without spin, with D3(BJ) added, in 432 to 480 relaxations from random starts, short hot dynamics, ligands placed anew and hops of anions. Only forms in which every ligand is whole and bonded to the reacting atom, and no other metal atom has moved by over 1.6 Å, were counted. Those counts include a deeper search, from new starts and with more moves of anions, for the surface with 2 Cl on its Ga atom and 2 F fewer, the surface with 3 Cl on its Ga atom and 3 F fewer and the surface without its Ga atom and 3 F. The vacancy was also searched without the limit on moves, which gained 0.1 eV at most. Molecules' shapes and spins were searched with the learned potential OrbMol-v2. DFT relaxed the lowest one or few of each, and its own lowest is given. A lower form may exist.", "crystal": "The bulk crystal is GaF₃ in the space group R-3c, relaxed in r²SCAN+rVV10, with a 5×5×5 mesh of k-points."}, "known_errors": ["This sort missed our check against the temperatures at which chlorosilanes and TiCl₄ begin to etch fluoride powders, which tests only an order. Over 17 cases, the energy of an atom's whole removal from one flat face in r²SCAN+rVV10 put 28 of 38 like pairs (74%) in the measured order, where the mark was 75% and chance gives 50%. Those cases rest on seven slabs, and no other ligand or sort of surface was tested.", "A search with twice the effort and another seed led DFT to a form of one of the changed surfaces over 0.1 eV lower in 11 of 46 repeated cases (by up to 1.33 eV). Those repeats were made without any deeper search. On halides, slabs with 1.5 to 2.1 times the atoms changed 12 cases' energies by 0.076 eV on average (2.1% of their mean size), and by at most 0.22. VASP, on the same structures and where it found the same total moments, changed 26 cases' energies by 0.035 eV on average (1.3% of their mean size), and by at most 0.18. A finer k-mesh changed 24 cases' energies by 0.007 eV on average (0.2% of their mean size), and by at most 0.08.", "With two or more ligands on the atom, one search alone can miss a far lower form. ", "Molecules and crystals passed our check of the changes between like cases, against measured or tabulated enthalpies, which include the vibrations that these energies lack. r²SCAN+rVV10's mean errors, with their shares of the enthalpies' mean size, were 0.17 eV (5%) for 19 sublimations of halides, 0.10 eV (9%) for 13 gaseous dimers and adducts, 0.31 eV (33%) for 9 gas reactions that each exchange two to four F for Cl (half of it from InF₃ alone) and 0.33 eV (35%) for 4 reactions that form gaseous acetylacetonates. In the first two groups its values mostly lie above the enthalpies. On r²SCAN+rVV10's structures the four shares were 4, 8, 50 and 52% in HSE06-D3(BJ); 11, 10, 39 and 46% in rev-vdW-DF2; 43, 42, 41 and 53% in RPBE; 4, 5, 35 and 24% in ωB97M-V.", "Energies are electronic ones, extrapolated to no smearing, with no zero-point, thermal or entropy terms and no spin–orbit coupling. They hold for this slab and coverage, and the slab's size wasn't varied for this case.", "These are differences between minima. No barrier was calculated, nor any decomposition of the ligands, and each gas is the one written molecule, though some would condense or form larger ones."], "values": [{"quantity": "energy to take up the last ligand from its acid", "definition": "[the surface with 2 Cl on its Ga atom and 2 F fewer] + HCl → [the surface with 3 Cl on its Ga atom and 3 F fewer] + HF", "eV": {"r²SCAN+rVV10": -0.01, "HSE06-D3(BJ)": -0.17, "rev-vdW-DF2": -0.1, "RPBE": 0.0, "ωB97M-V": -0.04}, "agreement": "The 4 methods with dispersion agree on the sign, and span 0.16 eV."}, {"quantity": "energy for the atom to leave with its ligands", "definition": "[the surface with 3 Cl on its Ga atom and 3 F fewer] → [the surface without its Ga atom and 3 F] + GaCl₃", "eV": {"r²SCAN+rVV10": 2.31, "HSE06-D3(BJ)": 1.98, "rev-vdW-DF2": 1.7, "RPBE": 0.26, "ωB97M-V": 2.18}, "agreement": "The 4 methods with dispersion agree on the sign, and span 0.61 eV, or 26% of r²SCAN+rVV10's value. RPBE, without dispersion, has the same sign as r²SCAN+rVV10."}, {"quantity": "energy for the atom to leave as its plain halide", "definition": "[the starting surface] → [the surface without its Ga atom and 3 F] + GaF₃", "eV": {"r²SCAN+rVV10": 3.0, "HSE06-D3(BJ)": 2.49, "rev-vdW-DF2": 2.16, "RPBE": 0.95, "ωB97M-V": 2.8}, "agreement": "The 4 methods with dispersion agree on the sign, and span 0.84 eV, or 28% of r²SCAN+rVV10's value. RPBE, without dispersion, has the same sign as r²SCAN+rVV10."}, {"quantity": "energy of the whole removal from this site", "definition": "[the starting surface] + 3 HCl → [the surface without its Ga atom and 3 F] + GaCl₃ + 3 HF", "eV": {"r²SCAN+rVV10": 1.86, "HSE06-D3(BJ)": 1.14, "rev-vdW-DF2": 1.05, "RPBE": -0.14, "ωB97M-V": 1.61}, "agreement": "The 4 methods with dispersion agree on the sign, and span 0.81 eV, or 44% of r²SCAN+rVV10's value. RPBE, without dispersion, has the opposite sign to r²SCAN+rVV10."}, {"quantity": "energy of the whole removal from the bulk crystal", "definition": "[one Ga atom's share of the bulk crystal] + 3 HCl → GaCl₃ + 3 HF", "eV": {"r²SCAN+rVV10": 1.78, "HSE06-D3(BJ)": 1.19, "rev-vdW-DF2": 1.1, "RPBE": 0.06, "ωB97M-V": 1.57}, "agreement": "The 4 methods with dispersion agree on the sign, and span 0.68 eV, or 38% of r²SCAN+rVV10's value. RPBE, without dispersion, has the same sign as r²SCAN+rVV10."}, {"quantity": "energy to take up the last ligand from another reagent", "definition": "[the surface with 2 Cl on its Ga atom and 2 F fewer] + SiCl₄ → [the surface with 3 Cl on its Ga atom and 3 F fewer] + SiFCl₃", "eV": {"r²SCAN+rVV10": -0.56, "HSE06-D3(BJ)": -0.6, "rev-vdW-DF2": -0.58, "RPBE": -0.46, "ωB97M-V": -0.57}, "agreement": "The 4 methods with dispersion agree on the sign, and span 0.04 eV, or 7% of r²SCAN+rVV10's value. RPBE, without dispersion, has the same sign as r²SCAN+rVV10."}, {"quantity": "energy of the whole removal from this site by that reagent", "definition": "[the starting surface] + 3 SiCl₄ → [the surface without its Ga atom and 3 F] + GaCl₃ + 3 SiFCl₃", "eV": {"r²SCAN+rVV10": 0.23, "HSE06-D3(BJ)": -0.16, "rev-vdW-DF2": -0.39, "RPBE": -1.52, "ωB97M-V": 0.05}, "agreement": "The 4 methods with dispersion disagree on the sign, and span 0.62 eV, at least twice the size of r²SCAN+rVV10's value. RPBE, without dispersion, has the opposite sign to r²SCAN+rVV10."}], "states": {"about": "All of these are r²SCAN+rVV10's, unless a key names another method. An atom's number is its place in the cell, and a bonded neighbour is any atom within about 1.3 times the sum of the covalent radii. A slab's gap and edges are those of the whole thin slab at its k-points, surface states and underside included, so they aren't the material's own. Where a molecule has no bound empty level, its LUMO is a state of its box. The dipole is the whole cell's, and is positive where its positive end is on top. Numbers differ from state to state. Positions are those of the reacting atom, its ligands and their bonded neighbours, or of the atoms around a vacancy, with the vacuum along +z.", "each": [{"state": "the starting surface", "formula": "Ga₄₉F₁₄₇", "bonded_neighbours_Å": {"Ga193": "F195 1.72, F194 1.91, F196 1.93, F177 1.97, F184 1.98, F172 2.29"}, "bonds_that_tie_it_to_the_surface_Å": {"Ga193": [1.91, 1.93, 1.97, 1.98, 2.29]}, "bader_charges_e": {"Ga193": 2.18}, "gap_eV": {"r²SCAN+rVV10": 4.47, "HSE06-D3(BJ)": 6.02}, "band_edges_from_the_vacuum_eV": {"r²SCAN+rVV10": {"highest_filled": -10.18, "lowest_empty": -5.71}, "HSE06-D3(BJ)": {"highest_filled": -11.37, "lowest_empty": -5.35}}, "dipole_e_Å": 0.08, "positions_Å": "F172 0.56 9.53 14.96; F177 -1.67 8.30 16.71; F184 1.10 10.98 16.79; Ga193 -0.15 9.48 17.13; F194 -1.40 10.79 16.54; F195 -0.20 9.50 18.85; F196 1.08 8.05 16.71"}, {"state": "the surface with 2 Cl on its Ga atom and 2 F fewer", "formula": "Ga₄₉Cl₂F₁₄₅", "other_starts_relaxed_by_dft_lie_higher_by_eV": [0.0, 0.16, 0.21], "bonded_neighbours_Å": {"Ga193": "F194 1.90, F177 2.01, F184 2.01, Cl196 2.10, Cl195 2.33"}, "bonds_that_tie_it_to_the_surface_Å": {"Ga193": [1.9, 2.01, 2.01]}, "ligands'_bonds_to_metal_atoms_Å": ["Cl: Cl195–Ga44 2.32, Cl195–Ga193 2.33", "Cl: Cl196–Ga193 2.10"], "rise_from_its_starting_place_Å": 0.21, "bader_charges_e": {"Ga193": 1.94, "Cl195": -0.51, "Cl196": -0.53, "sum over the ligands": -1.04}, "gap_eV": {"r²SCAN+rVV10": 3.41, "HSE06-D3(BJ)": 4.46}, "dipole_e_Å": 0.37}, {"state": "the surface with 3 Cl on its Ga atom and 3 F fewer", "formula": "Ga₄₉Cl₃F₁₄₄", "other_starts_relaxed_by_dft_lie_higher_by_eV": [0.16, 0.26, 0.33], "bonded_neighbours_Å": {"Ga192": "F193 1.90, F176 1.98, Cl195 2.10, Cl196 2.32, Cl194 2.50"}, "bonds_that_tie_it_to_the_surface_Å": {"Ga192": [1.9, 1.98]}, "ligands'_bonds_to_metal_atoms_Å": ["Cl: Cl194–Ga48 2.25, Cl194–Ga192 2.50", "Cl: Cl195–Ga192 2.10", "Cl: Cl196–Ga44 2.35, Cl196–Ga192 2.32"], "rise_from_its_starting_place_Å": 0.35, "bader_charges_e": {"Ga192": 1.86, "Cl194": -0.55, "Cl195": -0.53, "Cl196": -0.51, "sum over the ligands": -1.58}, "gap_eV": {"r²SCAN+rVV10": 3.55, "HSE06-D3(BJ)": 4.59}, "band_edges_from_the_vacuum_eV": {"r²SCAN+rVV10": {"highest_filled": -8.91, "lowest_empty": -5.36}, "HSE06-D3(BJ)": {"highest_filled": -9.59, "lowest_empty": -4.99}}, "dipole_e_Å": 0.46, "positions_Å": "Ga44 1.24 7.70 14.87; Ga48 1.43 11.29 15.03; F176 -1.86 8.27 16.77; Ga192 -0.44 9.46 17.48; F193 -1.51 10.74 16.57; Cl194 1.16 11.37 17.26; Cl195 -0.90 9.56 19.53; Cl196 1.20 7.86 17.21"}, {"state": "HCl", "formula": "HCl", "bonded_neighbours_Å": {"H1": "Cl2 1.28"}, "bader_charges_e": {"H1": 0.29, "Cl2": -0.29}}, {"state": "HF", "formula": "HF", "bonded_neighbours_Å": {"H1": "F2 0.92"}, "bader_charges_e": {"H1": 0.72, "F2": -0.72}}, {"state": "the surface without its Ga atom and 3 F", "formula": "Ga₄₈F₁₄₄", "other_starts_relaxed_by_dft_lie_higher_by_eV": [0.28, 0.46], "bonded_neighbours_Å": {"F172": "Ga44 1.84, Ga48 1.94", "F184": "Ga48 1.74", "F177": "Ga15 1.74", "Ga44": "F173 1.83, F96 1.84, F172 1.84, F171 1.85, F175 1.85", "Ga29": "F78 1.83, F135 1.84, F116 1.84, F77 1.85, F97 1.85"}, "gap_eV": {"r²SCAN+rVV10": 4.49, "HSE06-D3(BJ)": 6.03}, "dipole_e_Å": 0.01, "positions_Å": "Ga29 -2.14 11.32 14.68; Ga44 1.17 7.77 14.68; F172 1.01 9.45 15.44; F177 -2.69 8.33 16.70; F184 1.10 11.87 16.70"}, {"state": "GaCl₃", "formula": "GaCl₃", "bonded_neighbours_Å": {"Ga1": "Cl4 2.10, Cl3 2.10, Cl2 2.10"}, "bader_charges_e": {"Ga1": 1.61, "Cl2": -0.54, "Cl3": -0.54, "Cl4": -0.54}, "homo_lumo_gap_eV": {"r²SCAN+rVV10": 5.66, "HSE06-D3(BJ)": 6.61}, "positions_Å": "Ga1 7.93 8.04 7.93; Cl2 7.78 6.52 9.37; Cl3 6.42 9.49 7.78; Cl4 9.58 8.11 6.63"}, {"state": "GaF₃", "formula": "GaF₃", "bonded_neighbours_Å": {"Ga1": "F4 1.72, F2 1.72, F3 1.72"}, "bader_charges_e": {"Ga1": 2.07, "F4": -0.69}}, {"state": "SiCl₄", "formula": "SiCl₄", "bonded_neighbours_Å": {"Si1": "Cl3 2.02, Cl2 2.02, Cl5 2.02, Cl4 2.02"}, "bader_charges_e": {"Si1": 3.03, "Cl5": -0.76}}, {"state": "SiFCl₃", "formula": "SiCl₃F", "bonded_neighbours_Å": {"Si1": "F2 1.57, Cl3 2.01, Cl4 2.01, Cl5 2.01"}, "bader_charges_e": {"Si1": 3.14, "F2": -0.86, "Cl5": -0.76}}]}, "run_times": ["r²SCAN+rVV10 relaxation in our DFT code, with the learned potential PET-MAD choosing the steps, 15 runs (192 to 196 atoms): 81 to 380 s each on 16 vCPUs (AMD EPYC, Intel Xeon).", "r²SCAN+rVV10 single point in our DFT code, with a search for lower electronic states, 15 runs (192 to 196 atoms): 132 to 485 s each on 16 vCPUs (AMD EPYC, Intel Xeon).", "search for low forms with the learned potential PET-MAD and D3(BJ), 10 runs (192 to 196 atoms): 2,383 to 5,739 s each on 16 vCPUs (AMD EPYC, Intel Xeon).", "rev-vdW-DF2 single point in our DFT code, with a search for lower electronic states, 5 runs (192 to 196 atoms): 103 to 224 s each on 16 vCPUs (AMD EPYC, Intel Xeon).", "RPBE single point in our DFT code, with a search for lower electronic states, 5 runs (192 to 196 atoms): 83 to 154 s each on 16 vCPUs (AMD EPYC, Intel Xeon).", "HSE06-D3(BJ) single point in our DFT code, with a search for lower electronic states, 3 runs (192 to 196 atoms): 747 to 936 s each on 16 vCPUs (Intel Xeon).", "a run of our DFT code that needed more memory, 3 runs (192 to 196 atoms): 757 to 2,303 s each on 16 vCPUs (AMD EPYC, Intel Xeon).", "ωB97M-V single point in our DFT code, with a search for lower electronic states, 3 runs (192 to 196 atoms): 1,040 to 5,273 s each on 32 vCPUs (AMD EPYC, Intel Xeon).", "HSE06-D3(BJ) single point in our DFT code, with a search for lower electronic states, 2 runs (196 atoms): 23 to 27 s each on one H100.", "ωB97M-V single point in our DFT code, with a search for lower electronic states, 2 runs (196 atoms): 70 to 72 s each on one H100.", "search for a molecule's low forms with the learned potential OrbMol-v2, 6 runs (2 to 5 atoms): 9 to 20 s each on 8 vCPUs (AMD EPYC).", "r²SCAN+rVV10 relaxation of a molecule in our DFT code, with the learned potential OrbMol-v2 choosing the steps, 6 runs (2 to 5 atoms): 12 to 19 s each on 16 vCPUs (AMD EPYC).", "r²SCAN+rVV10 single point of a molecule in our DFT code, with a search for lower electronic states, 6 runs (2 to 5 atoms): 29 to 37 s each on 8 vCPUs (AMD EPYC).", "rev-vdW-DF2 single point of a molecule in our DFT code, with a search for lower electronic states, 6 runs (2 to 5 atoms): 18 to 26 s each on 8 vCPUs (AMD EPYC).", "RPBE single point of a molecule in our DFT code, with a search for lower electronic states, 6 runs (2 to 5 atoms): 9 to 12 s each on 8 vCPUs (AMD EPYC).", "HSE06-D3(BJ) single point of a molecule in our DFT code, with a search for lower electronic states, 6 runs (2 to 5 atoms): 17 to 28 s each on 8 vCPUs (AMD EPYC).", "ωB97M-V single point of a molecule in our DFT code, with a search for lower electronic states, 6 runs (2 to 5 atoms): 56 to 99 s each on 8 vCPUs (AMD EPYC).", "r²SCAN+rVV10 single point of the bulk crystal in our DFT code, with a search for lower electronic states (8 atoms): 5 s on 16 vCPUs (AMD EPYC).", "rev-vdW-DF2 single point of the bulk crystal in our DFT code, with a search for lower electronic states (8 atoms): 5 s on 16 vCPUs (AMD EPYC).", "RPBE single point of the bulk crystal in our DFT code, with a search for lower electronic states (8 atoms): 4 s on 16 vCPUs (AMD EPYC).", "HSE06-D3(BJ) single point of the bulk crystal in our DFT code, with a search for lower electronic states (8 atoms): 56 s on 16 vCPUs (AMD EPYC).", "ωB97M-V single point of the bulk crystal in our DFT code, with a search for lower electronic states (8 atoms): 18 s on one H200."]}